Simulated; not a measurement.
{"series": "Ions by the loss of NH2 from Mo(NH2)X2, in the gas", "what_changes": "the ligand X", "about": "These values are gathered from the members' own records, and the series may have further members that aren't given here. A pair of members is compared in the methods that have both. The methods disagree on it if two put it in opposite orders, each by more than any stated margin, and it's otherwise too close to tell if one is within that margin. Signs are counted likewise. A percentage is null where the mean size is within the margin. Agreement between methods doesn't show that they're right.", "quantities": [{"quantity": "the threshold at 0 K of dissociative attachment, with the electron on what is lost, in eV", "methods_and_checks": ["A threshold is the least energy that an electron has to bring for the parts at rest, with no barrier or resonance calculated, and a negative one means that the step gives out energy. Single points in PySCF, in a triple-zeta basis with diffuse functions (quadruple zeta for CCSD(T)), on ωB97X-D3(BJ) structures, with a shared spin–orbit shift and, unless the value is vertical, zero-point energy. A member may never have been made. Each ion has the lowest form that any start reached. Other isomers weren't searched for, and may lie lower. Thresholds of attachment aren't checked against measurements."], "members": [{"member": "e⁻ + MoCp2(NH2) → MoCp2 + NH2⁻ (X = Cp)", "ωB97M-V": 1.66, "PBE0-D3(BJ)": 1.71, "r²SCAN-D4": 1.77, "B2GP-PLYP-D3(BJ)": 1.82}, {"member": "e⁻ + MoF2(NH2) → MoF2 + NH2⁻ (X = F)", "ωB97M-V": 3.08, "PBE0-D3(BJ)": 3.16, "r²SCAN-D4": 3.13, "B2GP-PLYP-D3(BJ)": 3.13, "CCSD(T)": 3.05}, {"member": "e⁻ + MoCl2(NH2) → MoCl2 + NH2⁻ (X = Cl)", "ωB97M-V": 2.96, "PBE0-D3(BJ)": 3.06, "r²SCAN-D4": 3.05, "B2GP-PLYP-D3(BJ)": 3.06, "CCSD(T)": 2.97}], "agreement": {"margin": 0.05, "all methods": {"on_each_member's_sign": {"agree": 3, "disagree": 0}, "on_each_pair's_order": {"agree": 3, "disagree": 0}}, "PBE0-D3(BJ) against ωB97M-V": {"on_each_member's_sign": {"agree": 3, "disagree": 0}, "on_each_pair's_order": {"agree": 3, "disagree": 0}, "mean_difference": 0.0767, "mean_absolute_difference_as_percent_of_the_mean_size": 3.0, "mean_absolute_difference_in_changes_between_members_as_percent_of_their_mean_size": 3.5}, "r²SCAN-D4 against ωB97M-V": {"on_each_member's_sign": {"agree": 3, "disagree": 0}, "on_each_pair's_order": {"agree": 3, "disagree": 0}, "mean_difference": 0.0833, "mean_absolute_difference_as_percent_of_the_mean_size": 3.2, "mean_absolute_difference_in_changes_between_members_as_percent_of_their_mean_size": 4.2}, "B2GP-PLYP-D3(BJ) against ωB97M-V": {"on_each_member's_sign": {"agree": 3, "disagree": 0}, "on_each_pair's_order": {"agree": 3, "disagree": 0}, "mean_difference": 0.103, "mean_absolute_difference_as_percent_of_the_mean_size": 4.0, "mean_absolute_difference_in_changes_between_members_as_percent_of_their_mean_size": 7.7}, "CCSD(T) against ωB97M-V": {"on_each_member's_sign": {"agree": 2, "disagree": 0}, "on_each_pair's_order": {"agree": 1, "disagree": 0}, "mean_difference": -0.01, "mean_absolute_difference_as_percent_of_the_mean_size": 0.7, "mean_absolute_difference_in_changes_between_members_as_percent_of_their_mean_size": 33.3}}}, {"quantity": "the threshold at 0 K of dissociative ionisation, in eV", "methods_and_checks": ["A threshold is the least energy that an electron has to bring for the parts at rest, with no barrier or resonance calculated, and a negative one means that the step gives out energy. Single points in PySCF, in a triple-zeta basis with diffuse functions (quadruple zeta for CCSD(T)), on ωB97X-D3(BJ) structures, with a shared spin–orbit shift and, unless the value is vertical, zero-point energy. A member may never have been made. Each ion has the lowest form that any start reached. Other isomers weren't searched for, and may lie lower. The check that follows covers only the members that are marked as within it. On 16 measured thresholds of dissociative ionisation (of halomethanes, three hydrides and three carbonyls), ωB97M-V is off by a mean of 0.25 eV (2.1%), which passes the limit of 3% that was set beforehand, as do its trends."], "members": [{"member": "e⁻ + MoCp2(NH2) → MoCp2⁺ + NH2 + 2 e⁻ (X = Cp)", "ωB97M-V": 8.19, "PBE0-D3(BJ)": 8.05, "r²SCAN-D4": 8.14, "B2GP-PLYP-D3(BJ)": 8.36}, {"member": "e⁻ + MoF2(NH2) → MoF2⁺ + NH2 + 2 e⁻ (X = F)", "ωB97M-V": 12.42, "PBE0-D3(BJ)": 12.49, "r²SCAN-D4": 12.55, "B2GP-PLYP-D3(BJ)": 12.53, "CCSD(T)": 12.61}, {"member": "e⁻ + MoCl2(NH2) → MoCl2⁺ + NH2 + 2 e⁻ (X = Cl)", "ωB97M-V": 12.32, "PBE0-D3(BJ)": 12.24, "r²SCAN-D4": 12.1, "B2GP-PLYP-D3(BJ)": 12.26, "CCSD(T)": 12.31}], "agreement": {"margin": 0.05, "all methods": {"on_each_member's_sign": {"agree": 3, "disagree": 0}, "on_each_pair's_order": {"agree": 3, "disagree": 0}}, "PBE0-D3(BJ) against ωB97M-V": {"on_each_member's_sign": {"agree": 3, "disagree": 0}, "on_each_pair's_order": {"agree": 3, "disagree": 0}, "mean_difference": -0.05, "mean_absolute_difference_as_percent_of_the_mean_size": 0.9, "mean_absolute_difference_in_changes_between_members_as_percent_of_their_mean_size": 5.0}, "r²SCAN-D4 against ωB97M-V": {"on_each_member's_sign": {"agree": 3, "disagree": 0}, "on_each_pair's_order": {"agree": 3, "disagree": 0}, "mean_difference": -0.0467, "mean_absolute_difference_as_percent_of_the_mean_size": 1.2, "mean_absolute_difference_in_changes_between_members_as_percent_of_their_mean_size": 8.3}, "B2GP-PLYP-D3(BJ) against ωB97M-V": {"on_each_member's_sign": {"agree": 3, "disagree": 0}, "on_each_pair's_order": {"agree": 3, "disagree": 0}, "mean_difference": 0.0733, "mean_absolute_difference_as_percent_of_the_mean_size": 1.0, "mean_absolute_difference_in_changes_between_members_as_percent_of_their_mean_size": 5.4}, "CCSD(T) against ωB97M-V": {"on_each_member's_sign": {"agree": 2, "disagree": 0}, "on_each_pair's_order": {"agree": 1, "disagree": 0}, "mean_difference": 0.09, "mean_absolute_difference_as_percent_of_the_mean_size": 0.8, "mean_absolute_difference_in_changes_between_members_as_percent_of_their_mean_size": 200.0}}}, {"quantity": "the threshold at 0 K of dissociative attachment, with the electron on what remains, in eV", "methods_and_checks": ["A threshold is the least energy that an electron has to bring for the parts at rest, with no barrier or resonance calculated, and a negative one means that the step gives out energy. Single points in PySCF, in a triple-zeta basis with diffuse functions (quadruple zeta for CCSD(T)), on ωB97X-D3(BJ) structures, with a shared spin–orbit shift and, unless the value is vertical, zero-point energy. A member may never have been made. Each ion has the lowest form that any start reached. Other isomers weren't searched for, and may lie lower. Thresholds of attachment aren't checked against measurements."], "members": [{"member": "e⁻ + MoCp2(NH2) → MoCp2⁻ + NH2 (X = Cp)", "ωB97M-V": 1.88, "PBE0-D3(BJ)": 1.76, "r²SCAN-D4": 1.79, "B2GP-PLYP-D3(BJ)": 1.7}, {"member": "e⁻ + MoF2(NH2) → MoF2⁻ + NH2 (X = F)", "note": "The quartet of MoF2⁻ lies too close to its sextet to be sure of its spin.", "ωB97M-V": 2.46, "PBE0-D3(BJ)": 2.32, "r²SCAN-D4": 2.32, "B2GP-PLYP-D3(BJ)": 2.41, "CCSD(T)": 2.34}, {"member": "e⁻ + MoCl2(NH2) → MoCl2⁻ + NH2 (X = Cl)", "ωB97M-V": 1.28, "PBE0-D3(BJ)": 1.22, "r²SCAN-D4": 1.24, "B2GP-PLYP-D3(BJ)": 1.34, "CCSD(T)": 1.24}], "agreement": {"margin": 0.05, "all methods": {"on_each_member's_sign": {"agree": 3, "disagree": 0}, "on_each_pair's_order": {"agree": 3, "disagree": 0}}, "PBE0-D3(BJ) against ωB97M-V": {"on_each_member's_sign": {"agree": 3, "disagree": 0}, "on_each_pair's_order": {"agree": 3, "disagree": 0}, "mean_difference": -0.107, "mean_absolute_difference_as_percent_of_the_mean_size": 5.7, "mean_absolute_difference_in_changes_between_members_as_percent_of_their_mean_size": 6.8}, "r²SCAN-D4 against ωB97M-V": {"on_each_member's_sign": {"agree": 3, "disagree": 0}, "on_each_pair's_order": {"agree": 3, "disagree": 0}, "mean_difference": -0.09, "mean_absolute_difference_as_percent_of_the_mean_size": 4.8, "mean_absolute_difference_in_changes_between_members_as_percent_of_their_mean_size": 8.5}, "B2GP-PLYP-D3(BJ) against ωB97M-V": {"on_each_member's_sign": {"agree": 3, "disagree": 0}, "on_each_pair's_order": {"agree": 3, "disagree": 0}, "mean_difference": -0.0567, "mean_absolute_difference_as_percent_of_the_mean_size": 5.2, "mean_absolute_difference_in_changes_between_members_as_percent_of_their_mean_size": 20.3}, "CCSD(T) against ωB97M-V": {"on_each_member's_sign": {"agree": 2, "disagree": 0}, "on_each_pair's_order": {"agree": 1, "disagree": 0}, "mean_difference": -0.08, "mean_absolute_difference_as_percent_of_the_mean_size": 4.3, "mean_absolute_difference_in_changes_between_members_as_percent_of_their_mean_size": 6.8}}}]}